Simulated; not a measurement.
{"property": "core-level binding energies and their shifts (XPS)", "surface": "bare Ge(100), with buckled dimers (p(2×2))", "species": "MgCp2 (bis(cyclopentadienyl)magnesium), adsorbed whole. Its Mg is bonded to 1 Ge of the surface; 1 of its C is bonded to 1 Ge of the surface. Within the adsorbate 3 Mg–C bonds opened.", "structure_from": "r²SCAN+rVV10 in our DFT code relaxed it, after a search with a learned potential. It's the lowest structure found in which the adsorbate stays whole, and its reactions, which may lead lower, weren't searched for. In that functional it lies at -1.37 eV from the clean slab and the free adsorbate.", "series": ["Core levels after adsorption of the compounds MCp2 on bare Ge(100), with buckled dimers (p(2×2)), changing the central atom M", "Core levels after adsorption of MgCp2 on the bare (100) faces of group IV, changing the crystal", "Core levels after adsorption of MgCp2 on Ge(100), changing how the surface is ended"], "slab": "The slab was cut from the bulk crystal, with 7 atomic layers and an H-capped back. The lowest 2 layers and their H are held. Here its cell has 56 Ge, 26 H, Mg and 10 C in all, on 1.28 nm², which makes 0.78 of the added species per nm². The p(2×2) buckling stands in for the real face's closely related c(4×2).", "definition": "A binding energy is the energy that takes one electron out of that atom's core shell, with the other electrons relaxed and the nuclei held, as in the main line of an X-ray photoelectron spectrum (XPS). It counts from the clean face's vacuum level, with the substrate's own lines held where they are on the clean face, as spectra are aligned in practice. A measured spectrum counts from the sample's Fermi level, and so lies several eV lower, so it's the distances between the lines here, the substrate's included, that compare with one. A shift is this line less the other, so that a positive one is a higher binding energy. Its initial-state part is the change in the depth of the shell's Kohn–Sham level without a hole, and its final-state part is the rest, which is negative where the hole is better screened. Satellites, multiplets and vibrations are left out.", "method": "Plane-wave PAW DFT in VASP 6.6.1, in r²SCAN, HSE06 and PBEsol, all on that one structure, with a cutoff of 450 eV, real-space projectors, Gaussian smearing of 0.05 eV, a shifted 2×2 mesh, and the Coulomb kernel cut off across the vacuum. The PAW files are Ge_d, H, Mg_GW and C. Each energy is the difference of two self-consistent total energies, with and without the hole (ΔSCF). The hole is spherical and has no spin, and the rest of the core is frozen. The runs have no spin. The electron leaves the slab. Our own classical correction turns the thin slab, with a hole in every cell, into a thick solid with one hole. It treats the hole as a charge in a layered dielectric (after Komsa and Pasquarello, Phys. Rev. Lett. 110, 095505, 2013), whose permittivity is the slab's own answer to a field in r²SCAN. With a hole the bands' fillings are held, with few or no empty bands, so VASP's warnings of too few bands and of their order are expected. The energy is minimised until a step gains under 3 meV, or for at most 16 steps (twice, if those still gain over 30), in PBEsol from the ground state's orbitals, and then in each other functional from the last one's. That aims at the state which grows out of the ground state, though where the hole pulls an empty level down, electrons can drift into it. Ge's 3d shell is in the valence, so a hole in its 3p shell stands in for one in 3d. HSE06 took one point of that mesh, plus r²SCAN's change from there to the whole mesh. Charges are Bader's, from critic2, and count the hole's own. They're only a rough guide to a shift, since a hole makes its atom's basin swell, and the border between two atoms of one element moves easily. So a species' gain of Bader electrons overstates what the hole draws from the slab, most of all where its atom is bonded to the surface. A bond here is a distance within about 0.4 Å of the sum of two covalent radii.", "scale": "The calculation gives only differences, so each functional is made to match one measured line of each element, which no shift depends on: Mg 2p3/2 at 49.5 eV from the Fermi level in magnesium (as given by the X-Ray Data Booklet), with HSE06 made to match r²SCAN on MgCp2 gas instead; C 1s at 290.84 eV in CH4 gas (as given by Wang and Chong, 2025); Ge 3d5/2 at 36.85 eV in GeH4 gas (our estimate from the unresolved doublet's 36.9 eV in Perry and Jolly, 1973, on a later calibration). ", "known_errors": "Our lab check was on bare and ended faces of Si, Ge, diamond and SiC, small organic molecules on Si and Ge, and bare III–V faces. r²SCAN missed 31 measured shifts between two lines of one element in one sample by 0.12 eV on average, or 25% of their mean size (HSE06 by 0.12 eV and PBEsol by 0.14 eV), and by 0.6 at most, and had the right sign in 24 of the 25 of 0.2 eV or more. It missed 6 distances between lines of unlike elements by 0.17 eV on average, or 0.06% (HSE06 by 0.16 eV and PBEsol by 0.24 eV), and by 0.3 at most. In a change of those from one species or surface to another it missed by 0.23 eV, or 25% of the changes' mean size. That met our own marks. It had no case like this one, with such a species on this sort of substrate, so these values' errors may be larger. The scale of Mg is set in a metallic crystal, and carries over to other materials less well. On such scales r²SCAN's binding energies of gases were off from measurements by -0.1 to +0.1 eV for Sn, -1.2 to -0.3 eV for Ti, -1.1 to -0.3 eV for Cr, +0.3 to +0.4 eV for Fe and +0.2 to +0.9 eV for Co (at most 0.3%), and no other element was tested. A distance between such a line and another element's has that error too, and shifts between like compounds should be surer. On the molecules by which we chose the PAW files, r²SCAN's shifts differed on average from those of all-electron PySCF, whose whole core relaxes, by 0.29 eV for Mg (12%; 4 molecules; 0.07 eV in the final-state part alone), 0.05 eV for C (1%; 10 molecules; 0.03 eV in the final-state part alone) and 0.04 eV for Ge (1%; 5 molecules; 0.10 eV in the final-state part alone). In tests on a few insulators and semiconductors, a line moved by 0.03 eV on average and 0.16 at most with the holes twice as far apart, at the same coverage (21 holes, in PBEsol); by 0.03 eV on average and 0.10 at most with a thicker slab (9 holes, in PBEsol); by 0.01 eV on average and 0.08 at most with a finer k-mesh (15 holes, in PBEsol); by 0.03 eV on average and 0.13 at most with a cutoff of 600 eV and exact projectors (9 holes, in r²SCAN). No shift of a surface species from a free molecule was checked against measurements, and such a one also has the error of the face's vacuum level. The lines are for this coverage, and include the field of the species in the other cells. In three PBEsol tests outside metals, a quarter of the coverage moved a line by 0.14 to 0.37 eV, or 14 to 27% of the species' change to the vacuum level. A line also depends on its structure: bonds 0.02 Å shorter moved one molecule's Hf 4f by 0.22 eV.", "doubts_on_the_structure": ["It counts as whole, but has 3 Mg–C bonds stretched by over 18%, and so has gone part of the way to a reaction."], "substrate": {"about": "Its own lines are of a hole on one atom near the clean slab's middle, which is only 4 Å under its outermost atoms, moved by their initial-state shifts to the mean of that element's atoms there.", "binding_energy_eV": {"Ge 3d5/2": {"r²SCAN": 33.8, "HSE06": 33.82, "PBEsol": 33.82}}, "standard_deviation_of_those_atoms'_levels_in_r²SCAN_eV": {"Ge": 0.07}, "electronic_permittivity_in_the_slab's_middle_in_r²SCAN": 15.7, "change_of_the_vacuum_level_from_the_clean_face's_in_r²SCAN_eV": -0.49}, "lines": [{"line": "Mg 2p3/2", "atom": "Mg1", "which_is": "Mg in MgCp2, bonded to 7 C, and to Ge of the surface", "atoms_like_it_with_itself": 1, "bond_lengths_ang": {"C": "2.30 to 2.52", "surface Ge": [2.57]}, "height_over_the_clean_face's_outermost_heavy_atom_ang": 2.2, "binding_energy_eV": {"r²SCAN": 55.3, "HSE06": 55.29, "PBEsol": 55.04}, "shifts": [{"from": "free MgCp2's Mg bonded to 10 C", "eV": {"r²SCAN": -1.36, "HSE06": -1.37, "PBEsol": -1.46}, "initial-state_part_in_r²SCAN_eV": 0.74, "final-state_part_in_r²SCAN_eV": -2.1}], "in_r²SCAN": {"bader_charge_without_and_with_the_hole_e": [1.59, 1.68], "species'_gain_of_bader_electrons_with_the_hole": 0.56, "correction_for_the_hole's_images_already_included_eV": 2.72}}, {"line": "C 1s", "atom": "C2", "which_is": "C in MgCp2, bonded to H and 2 C, and to Ge of the surface", "atoms_like_it_with_itself": 1, "bond_lengths_ang": {"H": [1.09], "C": [1.46, 1.46], "surface Ge": [2.13]}, "height_over_the_clean_face's_outermost_heavy_atom_ang": 1.6, "binding_energy_eV": {"r²SCAN": 289.28, "HSE06": 289.28, "PBEsol": 289.3}, "shifts": [{"from": "free MgCp2's C bonded to H, 2 C and Mg", "eV": {"r²SCAN": -0.69, "HSE06": -0.73, "PBEsol": -0.78}, "initial-state_part_in_r²SCAN_eV": 1.27, "final-state_part_in_r²SCAN_eV": -1.96}], "in_r²SCAN": {"bader_charge_without_and_with_the_hole_e": [-0.24, -1.25], "species'_gain_of_bader_electrons_with_the_hole": 0.39, "correction_for_the_hole's_images_already_included_eV": 2.65}}, {"line": "C 1s", "atom": "C3", "which_is": "C in MgCp2, bonded to H, 2 C and Mg", "atoms_like_it_with_itself": 5, "bond_lengths_ang": {"H": [1.08], "C": [1.42, 1.42], "Mg": [2.33]}, "height_over_the_clean_face's_outermost_heavy_atom_ang": 3.5, "binding_energy_eV": {"r²SCAN": 289.24, "HSE06": 289.26, "PBEsol": 289.25}, "shifts": [{"from": "free MgCp2's C bonded to H, 2 C and Mg", "eV": {"r²SCAN": -0.73, "HSE06": -0.75, "PBEsol": -0.83}, "initial-state_part_in_r²SCAN_eV": 0.58, "final-state_part_in_r²SCAN_eV": -1.31}], "in_r²SCAN": {"bader_charge_without_and_with_the_hole_e": [-0.25, -1.3], "species'_gain_of_bader_electrons_with_the_hole": 0.16, "range_of_the_like_atoms'_initial-state_shifts_from_this_one_eV": [-0.1, 0.02], "correction_for_the_hole's_images_already_included_eV": 3.02}}, {"line": "C 1s", "atom": "C4", "which_is": "C in MgCp2, bonded to H, 2 C and Mg", "atoms_like_it_with_itself": 2, "bond_lengths_ang": {"H": [1.08], "C": [1.37, 1.45], "Mg": [2.52]}, "height_over_the_clean_face's_outermost_heavy_atom_ang": 3.1, "doubt": "Its energy was slow to settle, probably as electrons drifted into a level that the hole pulls down. So every functional's value may include some or all of that transfer, and a measured line may be split, or lie higher. ", "binding_energy_eV": {"r²SCAN": 289.2, "HSE06": 289.22, "PBEsol": 289.18}, "shifts": [{"from": "free MgCp2's C bonded to H, 2 C and Mg", "eV": {"r²SCAN": -0.77, "HSE06": -0.79, "PBEsol": -0.9}, "initial-state_part_in_r²SCAN_eV": 1.1, "final-state_part_in_r²SCAN_eV": -1.87}], "in_r²SCAN": {"bader_charge_without_and_with_the_hole_e": [-0.16, -1.32], "species'_gain_of_bader_electrons_with_the_hole": 0.33, "correction_for_the_hole's_images_already_included_eV": 2.73}}, {"line": "C 1s", "atom": "C5", "which_is": "C in MgCp2, bonded to H and 2 C", "atoms_like_it_with_itself": 2, "bond_lengths_ang": {"H": [1.08], "C": [1.37, 1.46]}, "height_over_the_clean_face's_outermost_heavy_atom_ang": 2.2, "doubt": "Its energy was slow to settle, probably as electrons drifted into a level that the hole pulls down. So every functional's value may include some or all of that transfer, and a measured line may be split, or lie higher. ", "binding_energy_eV": {"r²SCAN": 288.9, "HSE06": 288.95, "PBEsol": 288.89}, "shifts": [{"from": "free MgCp2's C bonded to H, 2 C and Mg", "eV": {"r²SCAN": -1.07, "HSE06": -1.06, "PBEsol": -1.19}, "initial-state_part_in_r²SCAN_eV": 1.1, "final-state_part_in_r²SCAN_eV": -2.17}], "in_r²SCAN": {"bader_charge_without_and_with_the_hole_e": [-0.04, -1.23], "species'_gain_of_bader_electrons_with_the_hole": 0.34, "correction_for_the_hole's_images_already_included_eV": 2.7}}, {"line": "Ge 3d5/2", "atom": "Ge6", "which_is": "surface Ge bonded to 3 Ge, and to C of the species", "atoms_like_it_with_itself": 1, "bond_lengths_ang": {"Ge": [2.48, 2.48, 2.49], "species C": [2.13]}, "height_over_the_clean_face's_outermost_heavy_atom_ang": -0.5, "binding_energy_eV": {"r²SCAN": 33.91, "HSE06": 33.96, "PBEsol": 33.93}, "shifts": [{"from": "the substrate's own line", "eV": {"r²SCAN": 0.11, "HSE06": 0.14, "PBEsol": 0.11}, "initial-state_part_in_r²SCAN_eV": 0.03, "final-state_part_in_r²SCAN_eV": 0.08}], "in_r²SCAN": {"bader_charge_without_and_with_the_hole_e": [0.26, -0.03], "correction_for_the_hole's_images_already_included_eV": 2.42}}, {"line": "Ge 3d5/2", "atom": "Ge7", "which_is": "surface Ge bonded to 3 Ge, and to Mg of the species", "atoms_like_it_with_itself": 1, "bond_lengths_ang": {"Ge": [2.46, 2.46, 2.49], "species Mg": [2.57]}, "height_over_the_clean_face's_outermost_heavy_atom_ang": -0.3, "binding_energy_eV": {"r²SCAN": 33.35, "HSE06": 33.4, "PBEsol": 33.43}, "shifts": [{"from": "the substrate's own line", "eV": {"r²SCAN": -0.45, "HSE06": -0.42, "PBEsol": -0.39}, "initial-state_part_in_r²SCAN_eV": -0.5, "final-state_part_in_r²SCAN_eV": 0.05}], "in_r²SCAN": {"bader_charge_without_and_with_the_hole_e": [-0.37, -0.6], "correction_for_the_hole's_images_already_included_eV": 2.38}}], "agreement_of_the_functionals": {"shifts_whose_sign_they_agree_on": 7, "shifts_whose_sign_they_disagree_on": 0, "their_mean_span": "0.09 eV, or 12% of the shifts' mean size"}, "clean_face's_top_atoms'_binding_energies_in_r²SCAN_eV": ["Ge bonded to 3 Ge, 0.0 Å deep: 33.29", "Ge bonded to 4 Ge, 1.6 Å deep: 33.65", "Ge bonded to 3 Ge, 0.8 Å deep: 33.86"], "structure": {"about": "In Å, with z along the outward normal. The atoms with lines are numbered, and the rest of the species and the slab's nearest atoms follow.", "cell_ang": [[11.313, 0.0, 0.0], [0.0, 11.313, 0.0], [0.0, 0.0, 25.0]], "atoms": ["Mg1 0.00 0.00 0.00", "C2 -2.61 2.71 -0.62", "C3 1.88 -0.38 1.31", "C4 -2.07 1.09 0.94", "C5 -1.35 3.07 0.03", "Ge6 -2.17 2.26 -2.66", "Ge7 -0.42 0.51 -2.48", "C 2.08 -1.14 0.13", "C 1.06 -2.12 0.07", "C 0.23 -1.97 1.21", "C 0.75 -0.90 1.99", "H 2.86 -0.99 -0.60", "H 0.93 -2.86 -0.71", "H -0.61 -2.60 1.47", "H 0.36 -0.56 2.94", "H 2.51 0.43 1.66", "C -3.03 1.47 0.02", "C -1.02 2.10 0.94", "H -3.35 3.48 -0.81", "H -3.95 0.95 -0.18", "H -2.14 0.24 1.60", "H -0.18 2.13 1.62", "H -0.80 3.98 -0.17", "Ge -1.37 -1.28 -3.88", "Ge 1.36 1.45 -3.87", "Ge -4.16 1.28 -3.78", "Ge -1.20 4.24 -3.79", "Ge 0.51 5.27 -2.24", "Ge -5.19 -0.43 -2.24", "Ge 1.46 6.95 -3.84", "Ge 3.59 7.81 -3.02", "Ge -2.80 0.04 -5.41", "Ge 0.04 2.88 -5.41"]}, "run_times": ["the ground state of a slab in VASP, in PBEsol and then r²SCAN, with its answer to a field (93 atoms): 982 s on 16 vCPUs (Intel Xeon).", "the ground state of a slab in VASP, in PBEsol and then r²SCAN and then HSE06 (93 atoms): 2,253 s on 16 vCPUs (AMD EPYC).", "a core hole of a slab in VASP, in PBEsol and then r²SCAN, 7 runs (93 atoms): 485 to 796 s each on 16 vCPUs (AMD EPYC, Intel Xeon).", "a core hole of a slab in VASP, in PBEsol and then r²SCAN and then HSE06, 7 runs (93 atoms): 1,466 to 1,700 s each on 16 vCPUs (AMD EPYC, Intel Xeon)."]}